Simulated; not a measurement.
{"formula": "Cu2ZnO4", "space_group": "Fd-3m", "property": "Bader charges", "method": {"name": "r²SCAN, with Bader's analysis of the density", "program": "our DFT code", "known_error": "In our tests on over 100 crystals, our DFT code's and VASP's mean charges of an element differed by 0.01 e in the median, and by about 0.3 e at most, in perchlorates, where our DFT code's match a calculation with all the electrons."}, "notes": ["A Bader charge is not an oxidation state: in a salt it's usually smaller, and in an alloy it also counts how the atoms share the space.", "Our own script averages the atoms' charges, and gives any maximum of the density on a bond between two like atoms of a non-metal or metalloid to those atoms.", "The remaining notes are on the crystal's structure and ground state.", "A non-collinear magnetic order, of which none was calculated, may be lower.", "r²SCAN can choose the wrong magnetic order, or give one to a crystal that really has none."], "caution": "The crystal's structure or ground state is in some doubt; see the notes after the results.", "values": {"mean_charges_e": {"Cu": 1.46, "Zn": 1.36, "O": -1.07}, "mean_basin_volumes_Å3": {"Cu": 7.5, "Zn": 10.5, "O": 11.3}}, "structure": {"origin_choice": 2, "cell": {"a": 8.268}, "sites": [["Cu", "16c", 0, 0, 0], ["Zn", "8b", 0.375, 0.375, 0.375], ["O", "32e", 0.239, 0.239, 0.239]], "relaxed_in": "r²SCAN", "starting_structure": "a calculated one from the Materials Project"}, "ground_state": {"method": "r²SCAN", "program": "our DFT code", "energy_above_hull_meV_per_atom": 0, "magnetic_order": "ferromagnetic"}, "notes_on_the_results": {"notes": ["The remaining notes are on the crystal's structure and ground state.", "Without a U, the gap in r²SCAN of a compound with moments on an open d shell can be several times too narrow."]}, "run_times": {"this_property": ["Our DFT code, r²SCAN single point with Bader charges (14 atoms, 8×8×8 k-mesh, spin-polarised): 52 s on 4 vCPUs (AMD EPYC)."]}}